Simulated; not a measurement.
{"formula": "CaScFe2Si2C", "space_group": "Cm", "property": "orbital make-up of the electronic states", "method": {"name": "r²SCAN, with Löwdin's projections of the states", "program": "our DFT code", "known_error": "In our tests on 61 crystals, our DFT code and VASP agreed within 0.05 eV on a centre and 1 point on a share nine times in ten, but another choice of orbitals often changes a share by 10 to 60% of itself, and typically moves a centre by 0.1 eV, or by 0.3 for an early metal's d and 0.7 for a metal's p."}, "notes": ["Our DFT code projects the states on free atoms' orbitals, made orthogonal by Löwdin's method, and our own script averages over energy, so counts and shares are approximate.", "A shell's centre is the mean energy of the middle 80% of its filled states, over all its element's atoms, and its marks are the means around their 10% and 90% points. Its count includes its share of the bonds, so a formally empty shell has one too.", "Energies are from the Fermi level, and states are counted down to −12 eV, or −17 for Sc 3d, Si 3p and C 2p. A shell may have gaps between its marks, so its centre is a mean and needn't be a level. Weight in a distant band can pull a mark far out, and the centre too.", "Densities of states are of both spins, and are converged to about 5%, except beside narrow peaks and in dips. Those at the Fermi level are averaged over about 0.1 eV, so beside a steep edge they take in its tail.", "The rest of the states lies in shells that aren't named, such as most elements' outer s, or in no orbital, as between the atoms. Most metals' empty p shells aren't projected on, so their neighbours' counts and shares take in part of that weight.", "The empty d shell of Ca is projected on for the shares, and not for the counts.", "The d shells of Ca and Sc are wide enough to take in part of the neighbours' states, so their weight in the filled states and at the Fermi level can be too high.", "The remaining notes are on the crystal's structure and ground state.", "r²SCAN puts the magnetic metals Cr, Fe and Co too low in energy beside many of their compounds, so one that has been made can seem unstable, most of all where that element is among its competing phases.", "r²SCAN can give a metal moments that are too large, or that the real one lacks, and can choose the wrong order."], "structure": {"cell": {"a": 10.347, "b": 3.887, "c": 6.688, "beta": 129.5}, "sites": [["Ca", "2a", 0, 0, 0], ["Sc", "2a", 0.1194, 0, 0.6628], ["Fe", "2a", 0.3663, 0, 0.5278], ["Fe", "2a", 0.7697, 0, 0.1415], ["Si", "2a", 0.4093, 0, 0.2362], ["Si", "2a", 0.7219, 0, 0.4367], ["C", "2a", 0.5731, 0, 0.8268]], "relaxed_in": "r²SCAN", "starting_structure": "a calculated one from the Open Quantum Materials Database"}, "values": {"filled_shells": {"Sc 3d": {"electrons_per_atom": 1.8, "centre_eV": -2.32, "lower_mark_eV": null, "upper_mark_eV": -0.4}, "Fe 3d": {"electrons_per_atom": 7.0, "centre_eV": -2.31, "lower_mark_eV": -4.5, "upper_mark_eV": -0.7}, "Si 3p": {"electrons_per_atom": 3.2, "centre_eV": -3.18, "lower_mark_eV": -5.8, "upper_mark_eV": -1.3}, "C 2p": {"electrons_per_atom": 3.4, "centre_eV": -3.79, "lower_mark_eV": -4.9, "upper_mark_eV": -1.7}}, "states_at_the_fermi_level_per_eV_per_atom": 0.34, "mean_states_per_eV_per_atom_in_ranges_from_the_fermi_level": {"−1.5 to 0 eV": 0.65, "−0.3 to 0 eV": 0.41, "0 to 0.3 eV": 0.36, "0 to 1.5 eV": 0.55}, "shares_at_the_fermi_level_percent": {"Fe 3d": 47, "Sc 3d": 20, "Si 3p": 9, "Ca 3d": 7, "C 2p": 5, "the rest": 10}, "states_at_the_fermi_level_per_eV_per_atom_of_its_element": {"Ca 3d": 0.17, "Sc 3d": 0.49, "Fe 3d": 0.57, "Si 3p": 0.11, "C 2p": 0.13}}, "ground_state": {"method": "r²SCAN", "program": "our DFT code", "energy_above_hull_meV_per_atom": 61, "magnetic_order": "ferrimagnetic", "kind_of_order_is_decided_in_this_method": false}, "notes_on_the_results": {"notes": ["Part of Sc 3d lies far down, among the s bands, which pull its lower mark down to −7.1 eV, so that isn't given as a value.", "Within 1.5 eV of the Fermi level the density of states, per eV and atom and averaged over about 0.1 eV, is highest (0.95) at −1.20 eV. Within 1.5 eV of the Fermi level it is lowest (0.32) at +0.10 eV."]}, "run_times": {"this_property": ["Our DFT code, r²SCAN single point with density of states, 2 runs (7 atoms, 11×11×11 k-mesh, 20×20×20 k-mesh for the density of states, spin-polarised): 5.0 to 6.0 min each on 16 vCPUs (AMD EPYC).", "Of these, the runs added for the analysis of the shells (methods run: r²SCAN) used 79 vCPU-minutes.", "Of these, the runs added for the analysis of the Fermi level (methods run: r²SCAN) used 96 vCPU-minutes.", "A calculation may also rest on runs that weren't added for it."]}}